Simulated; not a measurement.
{"formula": "RbWOBr4", "space_group": "C2/m", "property": "effective masses", "method": {"name": "r²SCAN+U+rVV10 without spin–orbit coupling or phonons, as the bare bands' conductivity masses, averaged over each edge's carriers at 300 K", "program": "The DFT code and BoltzTraP2 26.3.1"}, "notes": ["The layers lie in the bc plane.", "A carrier's mass is the harmonic mean over directions.", "The distance to the next band is the least at one k-point, among the states within 0.1 eV of the edge.", "Spin–orbit coupling on its heavy atoms can change the masses markedly.", "The moments are held in their order, which a real crystal may have lost at 300 K. Another order, even of nearly the same energy, can halve or double a heavy mass.", "Values are capped at 50 mₑ. A heavier mass is only rough, and the interpolation's noise can make it far too light.", "These masses can depend strongly on the U, and with the same U two codes differed by a quarter in one of our tests. Real carriers in such a crystal may hop as small polarons, which are left out.", "The remaining notes are on the crystal's structure and ground state.", "The magnetic orders were compared without spin–orbit coupling, which is strong on W, and can change which is lowest.", "r²SCAN+U+rVV10 can choose the wrong magnetic order, or give one to a crystal that really has none.", "A U can give moments to a compound with one d electron that really has none, as it does the metal SrVO₃, and VO₂, whose ions really pair."], "caution": "Some of these results are doubtful; see the notes after them.", "structure": {"cell": {"a": 13.301, "b": 3.795, "c": 8.024, "beta": 108.61}, "sites": [["Rb", "2a", 0, 0, 0], ["W", "2d", 0, 0.5, 0.5], ["O", "2c", 0, 0, 0.5], ["Br", "4i", 0.3532, 0, 0.2039], ["Br", "4i", 0.3611, 0, 0.6536]], "relaxed_in": "r²SCAN+U+rVV10 (U = 3 eV on W)", "starting_structure": "a calculated one, made by putting other elements into a structure from the Materials Project or the Crystallography Open Database and relaxing it with the learned potential PET-OMat"}, "values": {"electron_mass_mₑ": 2.4, "electron_masses_by_direction_mₑ": {"along b": 0.91, "along a": 7.5, "normal to the ab plane": "over 50"}, "electron_mass_within_layers_mₑ": 1.8, "electron_density_of_states_mass_mₑ": 3.8, "effective_density_of_conduction_states_at_300_K_per_cm3": 1.9e+20, "distance_to_the_next_conduction_band_of_its_spin_eV": 0.04, "hole_mass_mₑ": 3.6, "hole_masses_by_direction_mₑ": {"along a": 1.5, "along b": 12, "normal to the ab plane": 16}, "hole_mass_within_layers_mₑ": 9.1, "hole_density_of_states_mass_mₑ": 5.5, "effective_density_of_valence_states_at_300_K_per_cm3": 3.2e+20, "distance_to_the_next_valence_band_of_its_spin_eV": 0.29}, "ground_state": {"method": "r²SCAN+U+rVV10", "program": "dft", "energy_above_hull_meV_per_atom": 15, "magnetic_order": "antiferromagnetic"}, "notes_on_the_results": {"notes": ["Electrons: 0.91 mₑ along b, 7.48 along a and 860 normal to the ab plane, with a harmonic mean of 2.43. Within the layers the mass runs from 0.91 mₑ along b to 70 along c, with a harmonic mean of 1.80, or 1.79 with the heavier counted as 50. Their density-of-states mass, with all bands and valleys, is 3.80 mₑ. At the edge's own wavevector, the next band of its spin lies 0.08 eV higher. Among the states within 0.1 eV of the edge, that vertical distance falls to about 0.04 eV.", "The magnetic cell is twice as large as the crystal's primitive cell. That folds the bands, so the next band can be the same one, brought from another wavevector.", "The remaining notes are on the crystal's structure and ground state.", "The gap in r²SCAN+U+rVV10 may be too narrow, but a U on Mo or W can also open a gap in a crystal that is really a metal."], "on_the_method": {"known_error": "We have no test on magnets or on bands as narrow as its holes', whose masses depend strongly on the functional and the U, and whose real carriers often hop as small polarons."}}, "run_times": {"this_property": ["r²SCAN+U+rVV10 single point with band energies, 6 runs (14 atoms, 120 k-points, spin-polarised): from 16 s (bands at 43 k-points) to 59 s (bands at 320 k-points) on 16 vCPUs (AMD EPYC), summing to 3.6 min.", "BoltzTraP2, band interpolation and Boltzmann transport (14 atoms, 10 bands, 549 irreducible k-points): 5 s on 4 vCPUs (AMD EPYC).", "Together these used 58 vCPU-minutes."]}}